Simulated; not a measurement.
{"formula": "SrAl4Se7", "space_group": "Pmn2_1", "property": "band gap under pressure", "method": {"name": "r²SCAN+rVV10, from cells of slightly less and more volume with the shape and atoms relaxed, at 0 K", "program": "dft", "known_error": "In our tests of r²SCAN on nine mostly stiff crystals without moments, the gap's dE/d ln V was on average 1.0 eV from the measured one and its dE/dP 7 meV per GPa, though a soft crystal's error per GPa can be many times that."}, "notes": ["The remaining notes are on the crystal's structure and ground state.", "The gap in r²SCAN+rVV10 is typically 20 to 30% too narrow, by our tests."], "structure": {"cell": {"a": 15.519, "b": 6.508, "c": 6.223}, "sites": [["Sr", "2a", 0, 0.1107, 0], ["Al", "4b", 0.1204, 0.6606, 0.3004], ["Al", "4b", 0.249, 0.1765, 0.3142], ["Se", "2a", 0, 0.847, 0.432], ["Se", "4b", 0.1141, 0.3128, 0.4097], ["Se", "4b", 0.1154, 0.6981, 0.9207], ["Se", "4b", 0.2457, 0.182, 0.9219]], "relaxed_in": "r²SCAN+rVV10", "starting_structure": "a calculated one from the Alexandria database"}, "values": {"gap_slope_with_pressure_meV_per_GPa": null, "gap_slope_with_log_volume_eV": null, "least_direct_gap_slope_with_log_volume_eV": 2.88, "hydrostatic_bulk_modulus_GPa": 23.2}, "ground_state": {"method": "r²SCAN+rVV10", "program": "dft", "energy_above_hull_meV_per_atom": 49, "band_gap_eV": 3.06, "magnetic_order": "none"}, "notes_on_the_results": {"notes": ["With 2% less and more volume (steps of 0.02 in ln V), and the shape and atoms relaxed, the pressure changes by +0.49 and −0.43 GPa, which is a bulk modulus of 23.2 GPa. Each 1% of volume changes a by 0.32%, b by 0.27% and c by 0.41%.", "The r²SCAN+rVV10 gap changes by −73 meV when squeezed and by +63 meV when stretched. Those make no single slope, as the top of the valence bands moves to another k-point when squeezed. The squeezed side alone gives a dE/d ln V of 3.63 eV and the stretched side 3.15, and neither counts as a result.", "The least direct gap changes by −57 meV when squeezed and by +58 meV when stretched, so its dE/d ln V is 2.88 eV and its dE/dP is −124.1 meV per GPa."]}, "run_times": {"this_property": ["r²SCAN+rVV10 relaxation in a fixed cell, 6 runs (24 atoms, 60 k-points): from 21 s (3 steps) to 1.7 min (5 steps) on 16 vCPUs, summing to 6.2 min.", "r²SCAN+rVV10 single point with band energies, 3 runs (24 atoms, 18 k-points): from 18 s to 31 s (both of those: bands at 26 k-points) on 16 vCPUs (Intel Xeon), summing to 70 s.", "Together these used 2.0 vCPU-hours."]}}